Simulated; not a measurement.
{"formula": "Cu2Au4Zn5", "space_group": "P2/m", "property": "relaxed structure and formation energy", "method": {"name": "r²SCAN", "program": "our DFT code", "known_error": "On alloys and other crystals with few anions or none in our tests, it missed measured formation enthalpies by 0.05 eV per atom and volumes by 1.5% on average. Its competing phases and elements may have used any of our builds. Put on one zero, their energies agreed within 0.13 meV per atom in nine of ten, but about one magnetic run in fifty ended in another state."}, "notes": ["A learned potential took the relaxation's first steps, and DFT finished it. No distortion of lower symmetry was looked for, except any that an order of spins or orbitals brings, so the crystal may be unstable against one.", "The values with spin–orbit coupling rest on a further run, with no atom moved. All the others leave it out. In our tests on six compounds, our DFT code and VASP differed by 0.01 eV per atom on average in the coupling's effect on the formation energy.", "The hull is built from a list of measured and predicted phases of these elements, in the same method. Most of those were relaxed by a learned potential and then loosely by DFT, which in a few left the potential's cell as it was.", "In our tests the cohesive energies of 22 transition metals missed by 0.4 eV per atom on average, and a compound carries its elements' errors in proportion.", "The states at the Fermi level are averaged over about 0.1 eV.", "A label such as Au1 counts that element's sites, in the structure's order.", "The formation energy is relative to fcc Cu, fcc Au and hcp Zn.", "Our list of phases has no other structure of this formula, so none was compared."], "structure": {"cell": {"a": 7.05, "b": 2.813, "c": 8.483, "beta": 90.26}, "sites": [["Cu", "2m", 0.4235, 0, 0.3709], ["Au", "2n", 0.2465, 0.5, 0.6059], ["Au", "2n", 0.2763, 0.5, 0.1269], ["Zn", "1a", 0, 0, 0], ["Zn", "2m", 0.0705, 0, 0.348], ["Zn", "2m", 0.3703, 0, 0.8652]], "relaxed_in": "r²SCAN", "before_relaxation": {"source": "a calculated one from the Alexandria database", "space_group": "P2/m", "cell": {"a": 7.083, "b": 2.897, "c": 8.558, "beta": 90.29}, "sites": [["Cu", "2m", 0.4231, 0, 0.3706], ["Au", "2n", 0.2475, 0.5, 0.6043], ["Au", "2n", 0.2785, 0.5, 0.1275], ["Zn", "1a", 0, 0, 0], ["Zn", "2m", 0.0676, 0, 0.3456], ["Zn", "2m", 0.3667, 0, 0.865]]}}, "values": {"formation_energy_eV_per_atom": -0.138, "energy_above_hull_meV_per_atom": 54, "cohesive_energy_eV_per_atom": 2.76, "band_gap_eV": 0.0, "states_at_fermi_level_per_eV_per_atom": 0.27, "unenhanced_sommerfeld_coefficient_mJ_per_K2_per_mol_of_atoms": 0.64, "density_g_per_cm3": 12.26, "volume_Å3_per_atom": 15.29, "magnetic_order": "none", "formation_energy_with_spin_orbit_eV_per_atom": -0.154, "band_gap_with_spin_orbit_eV": 0.0, "states_at_fermi_level_with_spin_orbit_per_eV_per_atom": 0.27, "dimensions_of_bonding": 3, "is_polar": false, "nearest_neighbours_Å": {"Cu–Cu": 2.44, "Cu–Zn": 2.48, "Au–Zn": 2.63}, "neighbours": {"Cu": "3 Cu (1 at 2.44 and 2 at 2.81 Å), 2 Zn at 2.48 and 2.50 Å and 6 Au (2 at 2.71, 2 at 2.73 and 2 at 2.74 Å)", "Au1": "6 Zn (2 at 2.67, 2 at 2.75 and 2 at 2.88 Å), 4 Cu (2 at 2.73 and 2 at 2.74 Å) and 2 Au at 2.81 Å", "Au2": "8 Zn at 2.63 to 2.86 Å, 2 Cu at 2.71 Å and 2 Au at 2.81 Å", "Zn1": "4 Au at 2.63 Å and 6 Zn (2 at 2.81, 2 at 2.85 and 2 at 2.99 Å)", "Zn2": "1 Cu at 2.50 Å, 6 Au (2 at 2.67, 2 at 2.76 and 2 at 2.88 Å) and 4 Zn (1 at 2.77, 2 at 2.81 and 1 at 2.99 Å)", "Zn3": "1 Cu at 2.48 Å, 6 Au (2 at 2.71, 2 at 2.75 and 2 at 2.86 Å) and 4 Zn (2 at 2.81, 1 at 2.85 and 1 at 2.92 Å)"}, "lowest_mixture_of_other_formulas": [{"formula": "AuZn", "space_group": "P2_13", "share_of_atoms": 0.636, "formation_energy_eV_per_atom": -0.232, "structure_is_by_analogy": true}, {"formula": "CuAuZn2", "space_group": "I-4m2", "share_of_atoms": 0.182, "formation_energy_eV_per_atom": -0.172, "structure_is_from": "Alexandria"}, {"formula": "Cu3Zn", "space_group": "I4/mmm", "share_of_atoms": 0.182, "formation_energy_eV_per_atom": -0.076, "structure_is_by_analogy": true}], "energy_above_that_mixture_meV_per_atom": 54}, "notes_on_the_results": {"notes": ["The AuZn in the mixture lies 10 meV per atom below a measured form, which is in space group Pm-3m (COD 1510322).", "The CuAuZn₂ in the mixture lies 15 meV per atom below a measured form, which is in space group Fm-3m (COD 1510118).", "No lower state came from starting with parallel spins."]}, "run_times": {"relaxation_and_ground_state": ["The learned potential PET-MAD, first guess at the structure, which DFT may not use (11 atoms): 17 s on 4 vCPUs (AMD EPYC).", "Our DFT code, r²SCAN single point, 2 runs (11 atoms): 15 s (56 k-points, spin-polarised) and 16 s (200 k-points, light settings) on 4 vCPUs.", "Our DFT code, r²SCAN single point, 3 runs (11 atoms): from 8 s (200 k-points, spin-polarised, light settings) to 14 s (520 k-points) on 16 vCPUs (AMD EPYC), summing to 32 s.", "Our DFT code, r²SCAN relaxation, 2 runs (11 atoms): 19 s (216 k-points, 8 steps) and 25 s (520 k-points, 6 steps) on 16 vCPUs (AMD EPYC).", "Our DFT code, r²SCAN single point with band energies (11 atoms, 252 k-points, bands at 360 k-points): 17 s on 16 vCPUs (AMD EPYC).", "Our DFT code, r²SCAN single point with density of states (11 atoms, 120 k-points, 960-point k-mesh for the density of states): 11 s on 16 vCPUs (AMD EPYC).", "Our DFT code, r²SCAN+SOC single point with density of states (11 atoms, 120 k-points, 960-point k-mesh for the density of states): 42 s on 16 vCPUs (AMD EPYC).", "Together these used 42 vCPU-minutes."]}}